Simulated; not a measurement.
{"formula": "TiSnO3", "space_group": "R-3", "property": "point defect", "of": {"defect": "Nb on Ti's site"}, "method": {"name": "r²SCAN+rVV10 supercell at one k-point, searched from several starting structures in PBEsol, relaxed in VASP, given its energies by single points in our DFT code, corrected for its size, and set against HSE06's band edges", "program": "VASP 6.6.1 for the supercells' structures, with our DFT code for their energies, our DFT code for the band edges and the permittivity, and pydefect 0.10.1 for the correction", "known_error": "Twenty donors' levels were 0.15 eV from measured ones on average, but the seven deeper than 0.1 eV were 0.4 off and the worst 1.4; formation energies were 0.5 eV off for Schottky and Frenkel pairs, nearly all in halides, and a like calculation of neutral oxygen vacancies was 0.8 eV off. All those tests but the oxygen vacancies' had VASP's energies for the supercells, and not our DFT code's. The cells weren't relaxed again in our DFT code, which would usually change the energies only slightly. A capture's relaxation and emission peak are more sensitive to that."}, "notes": ["Charges from +1 to −1 were calculated, in a supercell of 60 atoms whose images lie 10.1 Å apart. There, at one mean-value k-point, away from Γ, VASP relaxed ten defect structures with PBEsol, and then, with r²SCAN+rVV10, the best at each charge that the defect held. A relaxation stops, often at its first step in the second functional, once it is predicted to gain under 4 meV more in the first or 8 meV in the second, and that gain is counted. One that runs out of steps may have up to 50 meV left. The size correction (after Kumagai and Oba) uses a static permittivity of 10 to 30 by axis.", "Where Nb has a partly filled d or f shell, its levels are less sure, since r²SCAN misplaces such a shell.", "The remaining notes are on the crystal's structure and ground state.", "The gap in r²SCAN+rVV10 is typically 20 to 30% too narrow, by our tests."], "caution": "Some of these results are doubtful; see the notes after them.", "values": {"host_band_gap_eV": 1.89, "stable_charges": [1, 0, -1], "transition_levels": [{"charges": "+1/0", "above_valence_band_eV": 1.2, "below_conduction_band_eV": 0.69}, {"charges": "0/-1", "above_valence_band_eV": 1.44, "below_conduction_band_eV": 0.45}], "formation_energy_with_fermi_level_at_valence_band_top_eV": {"+1": -0.36, "0": 0.84, "-1": 2.29}, "formation_energy_with_fermi_level_in_mid_gap_eV": 0.59, "growth_for_these_energies": {"favours_the_defect": "most", "chemical_potentials_from_elements_at_0_K_eV": {"Nb": -3.08, "Ti": -4.28}, "in_equilibrium_with": ["the phases into which the crystal would decompose, in its place", "solid SnO₂ from the Materials Project", "solid TiO₂ from the Materials Project", "solid SnNb₂O₆ from the Materials Project"]}, "unpaired_electrons": {"+1": 0, "0": 1, "-1": 0}, "capture_of_a_carrier": {"charge_before": 0, "captures": "hole", "zero_phonon_line_eV": 1.2, "relaxation_energy_eV": 0.85, "mean_phonon_energy_meV": 63, "huang_rhys_factor": 13.5, "classical_barrier_to_nonradiative_capture_eV": 0.04, "emission_peak_if_radiative_eV": null, "emission_width_at_300_K_eV": null}}, "structure": {"cell": {"a": 5.061, "c": 20.541}, "sites": [["Ti", "6c", 0, 0, 0.1701], ["Sn", "6c", 0, 0, 0.393], ["O", "18f", 0.0012, 0.3554, 0.5519]], "relaxed_in": "r²SCAN+rVV10", "starting_structure": "a calculated one from the Materials Project"}, "ground_state": {"method": "r²SCAN+rVV10", "program": "our DFT code", "energy_above_hull_meV_per_atom": 27, "magnetic_order": "none"}, "notes_on_the_results": {"notes": ["Aligned by the mean electrostatic potential, HSE06's valence-band top lies 0.17 eV below r²SCAN+rVV10's, and its conduction-band bottom 0.53 eV above r²SCAN+rVV10's, whose gap is 1.19 eV with the supercell's settings. These values leave out spin–orbit coupling, which hardly changes the ground state's gap. Unless it is said below, a deep level stays put while those edges move, so its depth changes by that edge's shift.", "The formation energies and levels are from single points in our DFT code with r²SCAN+rVV10, at the same k-point, on the structures that VASP relaxed: the perfect cell's and the defect's at charges of +1, 0 and −1. The elements' energies are our DFT code's too, as the chemical potentials are. The structures, the spins, the orbitals that decide which states count and the relaxation that follows a capture are VASP's. So are r²SCAN's own gap and band edges above, and the energy by which the perfect crystal traps a carrier, which therefore compares only roughly with the energies here.", "At a charge of +1, it has 6 O at 1.99 to 2.02 Å, where Ti had 6 O at 1.92 to 1.99 Å. At a charge of 0, with one unpaired electron and 80% of the atoms' spin on one Nb and one Ti, it has 6 O at 2.00 to 2.08 Å, where Ti had 6 O at 1.92 to 1.99 Å. At a charge of −1, it has 6 O at 2.00 to 2.14 Å, where Ti had 6 O at 1.92 to 1.99 Å.", "These energies put the crystal 27 meV per atom above its competing phases of other formulas, which is within the functional's error, so it is taken as level with them, which narrows the chemical potentials' range or fixes them.", "At a charge of 0 the defect can capture a hole from the valence-band top, which frees 1.20 eV. The atoms then move, by 2.3 amu^½ Å in mass-weighted distance, and give 0.85 eV to phonons, so the emission peaks at 0.35 eV. Of that relaxation, 0.26 eV is the correction for the cell's size, mostly for the ions' polarisation beyond it. The motion and its forces are only those within the cell. By the forces that set off that motion, the phonons' mean energy is 63 meV, and so the Huang–Rhys factor is 14. That makes the band 0.54 eV wide at half its height in the cold, and 0.59 eV at 300 K. The two states' parabolas cross 0.04 eV up, which is the classical barrier to capture without light. Any error in HSE06's gap passes into these energies. Stiff modes rule the phonons' mean energy, so the Huang–Rhys factor is a lower bound. This isn't the light of a transition within Nb's own d or f shells, which wasn't calculated. By these energies so much of what the capture frees goes to phonons that it would hardly give light, so its peak and width are only for information. In our tests in GaN, this method's emission peaks were 0.15 to 0.9 eV too low.", "O₂ is taken as no richer than at 1000 K and 1 bar, and all else is at 0 K. With the Fermi level less than 0.36 eV above the valence-band top its energy is below zero, so it would form until it had pushed the Fermi level back.", "The level (0/−1) lies inside r²SCAN's own conduction band, and would leave the gap if it moved with that edge to HSE06's. By this method, the last electron at a charge of −1 is bound hardly more deeply, if at all, than one that traps itself in the perfect crystal, which gains 0.37 eV with its self-interaction avoided. So it may belong or pass to the host, and that charge may not be stable. The charge 0 is stable by only 0.12 eV, which is within this method's error, so it may not be stable at all. Each charge's spin was chosen at a k-point that splits degenerate levels, and in PBEsol unless another came close there, so a higher one may be the true one. Only the nearest neighbours are listed, so longer bonds may be left out."]}, "run_times": {"this_property": ["Our DFT code, r²SCAN single point, 2 runs (10 atoms): 6 s (81 k-points) and 10 s (256 k-points) on 4 vCPUs (AMD EPYC).", "Our DFT code, r²SCAN single point with band energies, 3 runs (10 atoms, 81 k-points): from 8 s (bands at 33 k-points) to 10 s (bands at 69 k-points) on 4 vCPUs (AMD EPYC), summing to 26 s.", "Our DFT code, HSE06 single point with band energies (10 atoms, 108 k-points, bands at 2 k-points): 52 s on 16 vCPUs (Intel Xeon).", "Our DFT code, r²SCAN single point with band energies (10 atoms, 196 k-points, bands at 4 k-points): 5 s on 4 vCPUs (AMD EPYC 9R45).", "Our DFT code, r²SCAN DFPT Γ-point phonons, permittivity and Born charges with their ground state (10 atoms, 108 k-points, further k-points of its own for the field's response): 67 s on 4 vCPUs (Intel Xeon 6975P-C).", "pydefect, finite-size charge corrections, 12 runs: 2 to 3 s each on 4 vCPUs, summing to 25 s.", "Our DFT code, r²SCAN+rVV10 single point, 4 runs (60 atoms, 1 k-point): from 17 s to 55 s (charged cell) on 4 vCPUs (Intel Xeon), summing to 2.6 min.", "Our DFT code, r²SCAN+rVV10 single point with band energies (10 atoms, 196 k-points, bands at 4 k-points): 11 s on 4 vCPUs (Intel Xeon).", "Its runs, timed or not, include those on the perfect crystal, and any on an element, but not those behind its hull of competing phases."]}}